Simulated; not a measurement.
{"material": "amorphous SiO₂/largely crystalline HfO₂ with an oxide layer of 75% Ti and 25% Te", "family": "dipole layers between amorphous silica and largely crystalline hafnia", "design": {"dopant": "Ti", "codopant": "Te", "share": 25}, "added_cations_1e14_per_cm2": {"Te": 1.81, "Ti": 5.44}, "method": "Learned potentials made this structure. NEP89 quenched the two films, and PET-MAD relaxed them, and then, with every mass set to 25 u, melted the middle of the stack at 5000 K, held it at 3200 K for 4.5 ps, cooled it to 1400 K in 9 ps and then to 100 K, and relaxed it. r²SCAN at 500 eV (PAW, Γ point, dipole correction) then relaxed it for up to 12 steps, towards 0.12 eV/Å. Atoms tagged 0 stayed where the potentials put them, and those tagged 2 moved as one body. The undoped stacks' and crystalline oxides' values were calculated beforehand in the DFT code, with the same PAW files. A threshold shift is the vacuum step of a blank, which is the same stack with a layer of HfO₂, less this stack's.", "check_against_measurements": "This method missed its check: for six elements, differences between mean shifts were 0.32 V off, where 0.25 was allowed and predicting no change gives 0.44. That supports a large change's direction, and not its size. The other quantities are unchecked. No measured shift was compared for Te. Measured with Ti alone, in other stacks: about +0.25 V for 1 nm of its oxide (Maeng et al., Applied Physics Letters 96, 082905, 2010).", "limits": "There is no silicon channel, gate metal or fixed charge, and the layer was put at the interface by hand. The potentials have no explicit long-range electrostatics. PET-MAD's energies favour large dipoles more than r²SCAN's do, so it probably exaggerates differences between layers. The slab's free faces can set its gap. The melt's height is fixed by an assumed volume for each oxide, which the added thickness mostly repeats.", "note": "This is one small glass. Its step scatters from glass to glass by 0.6 to 1.2 V, depending on the layer, so only the mean of many is a prediction. A state's shares are as the DFT code divides it among the atoms, and another division would give other shares.", "zero_of_the_shifts": "The blank only adds HfO₂ to HfO₂, which should shift nothing, yet its vacuum step lies 0.26 ± 0.05 V from that of the stack with no layer, for an unknown cause. So the zero of these shifts is unsure by about that much, and those from the blank were mostly more negative than the measured ones.", "threshold_shift_of_all_cells_V": {"mean": -0.373, "standard_error": 0.063, "cells": 126, "mean_from_the_stack_with_no_layer": -0.104}, "r2SCAN": {"vacuum_step_hafnia_less_silica_eV": -0.259, "slab_gap_eV": 1.872, "highest_filled_state_shares": {"O": 0.95, "Si": 0.0, "Hf": 0.05, "Ti": 0.0, "Te": 0.0}, "lowest_empty_state_shares": {"O": 0.48, "Si": 0.03, "Hf": 0.0, "Ti": 0.0, "Te": 0.48}, "threshold_shift_V": -1.74, "largest_force_left_eV_per_angstrom": 0.505, "dopants": {"Te": {"effective_coordination_number": 2.41, "oxygen_bond_angstrom": 1.859, "share_of_its_oxygens_on_Si": 0.2, "share_of_its_oxygens_on_Hf": 0.6}, "Ti": {"effective_coordination_number": 4.37, "oxygen_bond_angstrom": 1.852, "share_of_its_oxygens_on_Si": 0.26, "share_of_its_oxygens_on_Hf": 0.61}}, "Si_O_Si_bridges": 44, "oxygens_on_one_Si": 8, "O_O_bonds": 0}, "HSE06_on_that_structure": {"vacuum_step_hafnia_less_silica_eV": -0.31, "slab_gap_eV": 2.817}, "structure_from_the_learned_potentials": {"cell_angstrom": [10.5, 10.5, 29.0], "elements": "O O O O Si O O Si O O O Si O O Si O O Si O O O O O O O O O O Si O Si O Si O O Si O Si O O O O Si O Si O O Si O O Si Si Si O O Si O O O O O Si Si O Si Si O Si Si Si O O O O O O O O O O O Hf Hf O Hf Hf O O O O O O O O O O O O O Hf O Hf O Hf O O O Hf O O O O Hf O O O O O Hf O Hf O Hf Hf Hf Hf Hf Hf Hf Hf O O O Hf Hf O O Hf O O O Hf O Hf O O O O Ti Te O O Ti Te O Ti Ti O Ti O O O O Ti O O O O", "tags": "101111010100111100110011010010011000100010010101010101110000000101001001112111112221212111222121222222121211122211112212112111112122122222221112111111111111111111111111", "positions_angstrom": [[1.003, 2.045, 9.663], [8.316, 8.392, 5.307], [5.804, 3.985, 11.147], [4.558, 10.172, 13.643], [3.776, 0.936, 13.09], [1.159, 4.168, 14.338], [6.318, 6.711, 5.128], [5.964, 2.376, 11.371], [1.421, 1.264, 5.382], [6.086, 1.363, 10.052], [6.534, 1.057, 5.807], [5.37, 5.598, 5.82], [5.362, 9.14, 10.164], [4.443, 5.03, 9.314], [8.582, 1.571, 12.858], [4.656, 1.862, 12.119], [9.181, 1.003, 5.449], [1.27, 0.757, 8.679], [9.696, 1.724, 11.658], [0.838, 3.702, 11.725], [0.269, 9.429, 5.583], [5.67, 9.144, 5.615], [8.328, 7.189, 12.132], [3.633, 7.534, 8.974], [2.613, 5.385, 7.423], [6.816, 6.211, 10.108], [7.86, 4.992, 7.985], [8.038, 2.604, 7.165], [5.458, 5.413, 10.508], [3.978, 0.631, 5.583], [2.709, 4.539, 6.039], [9.343, 6.28, 9.884], [4.245, 7.968, 10.419], [3.137, 3.019, 6.336], [5.168, 0.045, 7.881], [8.206, 8.943, 8.207], [1.295, 10.045, 9.791], [0.126, 0.5, 5.966], [1.202, 4.577, 5.447], [2.591, 0.856, 7.752], [3.372, 1.966, 14.257], [9.595, 8.329, 7.629], [6.825, 8.054, 5.89], [4.689, 6.667, 11.289], [2.78, 1.459, 6.252], [3.646, 0.461, 10.025], [8.992, 4.563, 5.645], [8.05, 7.14, 10.584], [10.44, 6.802, 5.655], [7.267, 2.3, 12.288], [10.389, 5.257, 6.128], [2.52, 10.195, 10.878], [3.793, 6.082, 8.264], [2.392, 0.477, 12.272], [9.446, 3.674, 9.804], [10.482, 2.77, 10.698], [3.939, 5.173, 5.151], [8.042, 10.459, 7.642], [7.034, 8.044, 7.519], [0.086, 0.824, 7.578], [4.993, 6.322, 7.221], [9.786, 8.22, 6.013], [7.77, 4.099, 6.635], [8.149, 8.595, 9.797], [9.235, 4.966, 8.854], [5.14, 0.147, 9.497], [6.305, 4.276, 5.977], [5.329, 0.082, 6.258], [0.422, 4.663, 12.959], [7.97, 1.132, 6.53], [10.423, 5.112, 7.762], [2.946, 8.632, 11.208], [1.002, 6.206, 12.632], [9.904, 3.547, 19.961], [5.728, 7.027, 23.817], [9.871, 7.015, 20.231], [4.54, 3.756, 20.151], [7.26, 3.77, 19.787], [4.623, 10.361, 20.191], [1.73, 5.903, 9.945], [8.49, 1.775, 22.055], [1.77, 8.772, 23.444], [4.357, 0.024, 22.344], [0.821, 1.316, 15.478], [9.604, 3.526, 22.344], [3.436, 6.936, 18.229], [5.769, 5.27, 21.861], [2.557, 9.031, 15.01], [9.342, 4.845, 13.079], [4.599, 6.924, 20.155], [8.17, 7.022, 23.87], [2.918, 0.023, 23.868], [3.242, 5.274, 22.056], [1.907, 10.391, 19.996], [0.477, 7.025, 23.816], [1.858, 3.585, 20.037], [5.728, 3.523, 23.819], [0.52, 8.772, 21.859], [2.918, 3.523, 23.872], [1.77, 5.273, 23.444], [8.169, 0.023, 23.868], [7.022, 8.772, 23.445], [9.837, 0.041, 20.178], [1.771, 1.771, 23.444], [1.924, 7.168, 19.687], [0.519, 5.274, 21.857], [7.214, 7.041, 19.77], [0.679, 8.779, 19.762], [4.764, 7.257, 16.225], [3.241, 1.774, 22.055], [8.492, 8.772, 22.055], [8.49, 5.274, 22.054], [5.95, 5.208, 19.727], [9.917, 5.582, 18.153], [0.027, 1.288, 18.053], [2.457, 3.597, 16.512], [8.169, 3.525, 23.871], [5.768, 1.765, 21.862], [0.756, 5.096, 16.412], [0.518, 1.764, 21.86], [3.483, 10.429, 18.557], [7.193, 6.082, 14.839], [7.021, 1.771, 23.446], [5.874, 8.742, 19.824], [8.838, 0.068, 18.301], [0.71, 5.354, 19.804], [0.945, 1.697, 19.755], [8.582, 3.737, 18.38], [4.356, 3.524, 22.348], [3.277, 3.677, 18.609], [2.918, 7.023, 23.869], [5.769, 8.771, 21.861], [9.764, 8.634, 18.269], [9.607, 0.024, 22.342], [7.021, 5.273, 23.446], [3.241, 8.773, 22.054], [0.478, 3.525, 23.813], [4.356, 7.025, 22.345], [5.728, 0.024, 23.817], [0.477, 0.024, 23.816], [4.296, 0.191, 16.722], [4.591, 9.28, 15.444], [2.006, 5.232, 18.214], [9.607, 7.024, 22.342], [8.161, 1.964, 17.548], [4.543, 8.623, 18.302], [4.626, 5.292, 18.07], [9.99, 3.538, 16.633], [8.585, 7.022, 18.54], [1.136, 8.635, 16.112], [8.943, 10.451, 16.166], [1.942, 9.119, 17.822], [8.758, 6.424, 13.961], [0.828, 7.074, 10.93], [8.246, 0.025, 13.146], [9.607, 1.82, 16.031], [1.985, 2.613, 15.116], [9.237, 8.212, 14.323], [6.503, 6.632, 16.408], [6.54, 8.956, 15.076], [9.002, 2.17, 14.324], [2.747, 1.779, 18.518], [7.617, 7.828, 17.182], [8.172, 9.552, 14.696], [1.88, 6.921, 16.529], [7.215, 9.948, 19.136], [10.015, 6.104, 15.316], [7.331, 5.411, 17.764]]}, "structure_after_r2SCAN": {"cell_angstrom": [10.5, 10.5, 29.0], "elements": "O O O O Si O O Si O O O Si O O Si O O Si O O O O O O O O O O Si O Si O Si O O Si O Si O O O O Si O Si O O Si O O Si Si Si O O Si O O O O O Si Si O Si Si O Si Si Si O O O O O O O O O O O Hf Hf O Hf Hf O O O O O O O O O O O O O Hf O Hf O Hf O O O Hf O O O O Hf O O O O O Hf O Hf O Hf Hf Hf Hf Hf Hf Hf Hf O O O Hf Hf O O Hf O O O Hf O Hf O O O O Ti Te O O Ti Te O Ti Ti O Ti O O O O Ti O O O O", "tags": "101111010100111100110011010010011000100010010101010101110000000101001001112111112221212111222121222222121211122211112212112111112122122222221112111111111111111111111111", "positions_angstrom": [[0.984, 2.035, 9.666], [8.316, 8.392, 5.307], [5.587, 3.991, 11.244], [4.189, 10.086, 13.688], [3.63, 0.941, 13.105], [0.901, 4.158, 14.336], [6.318, 6.711, 5.128], [5.887, 2.392, 11.382], [1.421, 1.264, 5.382], [5.999, 1.435, 10.02], [6.534, 1.057, 5.807], [5.37, 5.598, 5.82], [5.331, 9.176, 10.171], [4.448, 5.049, 9.316], [8.454, 1.522, 12.753], [4.708, 1.712, 12.196], [9.181, 1.003, 5.449], [1.27, 0.757, 8.679], [9.653, 1.681, 11.634], [0.772, 3.693, 11.722], [0.269, 9.429, 5.583], [5.67, 9.144, 5.615], [8.425, 7.305, 12.05], [3.631, 7.54, 8.968], [2.613, 5.385, 7.423], [6.806, 6.163, 10.197], [7.86, 4.992, 7.985], [8.038, 2.604, 7.165], [5.401, 5.422, 10.561], [3.978, 0.631, 5.583], [2.709, 4.539, 6.039], [9.324, 6.294, 9.848], [4.216, 8.003, 10.416], [3.137, 3.019, 6.336], [5.168, 0.045, 7.881], [8.206, 8.943, 8.207], [1.262, 10.027, 9.758], [0.126, 0.5, 5.966], [1.202, 4.577, 5.447], [2.591, 0.856, 7.752], [3.222, 2.058, 14.19], [9.595, 8.329, 7.629], [6.825, 8.054, 5.89], [4.654, 6.708, 11.29], [2.78, 1.459, 6.252], [3.598, 0.477, 10.009], [8.992, 4.563, 5.645], [8.032, 7.146, 10.546], [10.44, 6.802, 5.655], [7.267, 2.427, 12.16], [10.389, 5.257, 6.128], [2.469, 10.214, 10.86], [3.793, 6.082, 8.264], [2.277, 0.565, 12.197], [9.435, 3.668, 9.789], [10.445, 2.744, 10.696], [3.939, 5.173, 5.151], [8.042, 10.459, 7.642], [7.034, 8.044, 7.519], [0.086, 0.824, 7.578], [4.993, 6.322, 7.221], [9.786, 8.22, 6.013], [7.77, 4.099, 6.635], [8.112, 8.602, 9.782], [9.235, 4.966, 8.854], [5.098, 0.178, 9.495], [6.305, 4.276, 5.977], [5.329, 0.082, 6.258], [0.281, 4.682, 12.908], [7.97, 1.132, 6.53], [10.423, 5.112, 7.762], [2.911, 8.661, 11.194], [0.953, 6.19, 12.588], [9.16, 3.581, 19.844], [4.986, 7.056, 23.779], [9.11, 7.066, 20.203], [3.846, 3.728, 20.172], [6.571, 3.87, 19.658], [3.935, 10.329, 20.072], [1.713, 5.934, 9.924], [7.748, 1.804, 22.017], [1.028, 8.801, 23.406], [3.615, 0.052, 22.306], [0.638, 1.414, 15.53], [8.862, 3.554, 22.306], [2.644, 6.954, 18.408], [5.027, 5.299, 21.823], [2.153, 9.014, 15.035], [9.216, 4.903, 12.964], [3.86, 7.011, 20.164], [7.428, 7.05, 23.832], [2.176, 0.052, 23.83], [2.5, 5.303, 22.018], [1.212, 10.4, 19.962], [-0.265, 7.054, 23.778], [1.131, 3.606, 20.074], [4.986, 3.552, 23.781], [-0.222, 8.8, 21.821], [2.176, 3.552, 23.834], [1.028, 5.302, 23.406], [7.427, 0.051, 23.83], [6.28, 8.801, 23.407], [9.121, 0.11, 20.107], [1.029, 1.8, 23.406], [1.158, 7.137, 19.759], [-0.223, 5.303, 21.82], [6.423, 6.985, 19.462], [-0.005, 8.81, 19.76], [4.61, 7.285, 15.794], [2.499, 1.803, 22.017], [7.75, 8.801, 22.017], [7.748, 5.303, 22.016], [5.202, 5.215, 19.713], [9.079, 5.672, 18.076], [-0.54, 1.348, 17.985], [2.106, 3.688, 16.526], [7.427, 3.554, 23.833], [5.026, 1.794, 21.824], [0.348, 5.053, 16.309], [-0.224, 1.793, 21.822], [2.784, 10.433, 18.454], [6.955, 5.955, 14.459], [6.279, 1.8, 23.408], [5.154, 8.726, 19.739], [8.185, 0.139, 18.229], [-0.156, 5.313, 19.76], [0.272, 1.722, 19.753], [7.811, 3.783, 18.173], [3.614, 3.553, 22.31], [2.556, 3.693, 18.671], [2.176, 7.052, 23.831], [5.027, 8.8, 21.823], [9.142, 8.709, 18.234], [8.865, 0.053, 22.304], [6.279, 5.302, 23.408], [2.499, 8.802, 22.016], [-0.264, 3.554, 23.776], [3.614, 7.054, 22.307], [4.986, 0.053, 23.779], [-0.265, 0.052, 23.778], [3.637, 0.274, 16.705], [4.247, 9.31, 15.53], [1.179, 5.208, 18.216], [8.865, 7.053, 22.304], [7.569, 1.95, 17.448], [3.899, 8.554, 18.097], [3.806, 5.339, 18.17], [9.5, 3.605, 16.588], [7.993, 7.197, 18.46], [0.701, 8.489, 15.99], [8.727, 10.481, 16.18], [1.289, 9.04, 17.82], [8.532, 6.512, 13.848], [0.795, 7.079, 10.912], [7.937, 0.015, 12.926], [9.392, 1.802, 16.078], [1.827, 2.643, 15.119], [8.589, 8.306, 14.404], [6.14, 6.395, 16.048], [6.184, 9.687, 15.326], [8.818, 1.96, 14.29], [2.072, 1.794, 18.535], [7.243, 7.569, 16.852], [7.793, 9.843, 14.668], [1.562, 6.86, 16.504], [6.591, 9.736, 18.9], [9.88, 6.293, 15.16], [6.448, 5.028, 17.274]]}, "run_times": ["melt and quench of 2 cells with the learned potential PET-MAD, 64 runs (168 atoms): 2,744 to 5,994 s each on 4 vCPUs (AMD EPYC, Intel Xeon).", "r²SCAN relaxation, 128 runs (168 atoms): 97 to 1,153 s each on 16 vCPUs (AMD EPYC, Intel Xeon).", "HSE06 single point, 4 runs (168 atoms): 422 to 689 s each on 16 vCPUs (AMD EPYC, Intel Xeon)."]}